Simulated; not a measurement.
{"formula": "Li4Cd", "space_group": "C2/m", "property": "relaxed structure and formation energy", "method": {"name": "r²SCAN", "program": "dft", "known_error": "On alloys and other crystals with few anions or none in our tests, it missed measured formation enthalpies by 0.05 eV per atom and volumes by 1.5% on average. Its competing phases and elements may have used any of our builds. Put on one zero, their energies agreed within 0.13 meV per atom in nine of ten, but about one magnetic run in fifty ended in another state."}, "notes": ["The hull is built from a list of measured and predicted phases of these elements, in the same method. Most of those were relaxed by a learned potential and then loosely by DFT, which in a few left the potential's cell as it was.", "The states at the Fermi level are averaged over about 0.1 eV.", "A label such as Li1 counts that element's sites, in the structure's order.", "The crystal's structure is within 0.1 Å of space group I4/m.", "The formation energy is relative to bcc Li and hcp Cd."], "values": {"formation_energy_eV_per_atom": -0.143, "energy_above_hull_meV_per_atom": 0, "cohesive_energy_eV_per_atom": 1.62, "band_gap_eV": 0.0, "states_at_fermi_level_per_eV_per_atom": 0.39, "unenhanced_sommerfeld_coefficient_mJ_per_K2_per_mol_of_atoms": 0.93, "density_g_per_cm3": 2.49, "volume_Å3_per_atom": 18.71, "magnetic_order": "none", "dimensions_of_bonding": 3, "is_polar": false, "nearest_neighbours_Å": {"Li–Li": 2.91, "Li–Cd": 2.96}, "neighbours": {"Li1": "9 Li at 2.91 to 3.07 Å and 3 Cd at 2.97 Å [cuboctahedron]", "Li2": "9 Li at 2.91 to 3.07 Å and 3 Cd at 2.96 Å [cuboctahedron]", "Cd": "12 Li (6 at 2.96 and 6 at 2.97 Å) [cuboctahedron]"}, "lowest_mixture_of_other_formulas": [{"formula": "Li10Cd3", "space_group": "C2/m", "share_of_atoms": 0.52, "formation_energy_eV_per_atom": -0.16, "structure_is_from": "our own calculations"}, {"formula": "Li5Cd", "space_group": "P-62m", "share_of_atoms": 0.48, "formation_energy_eV_per_atom": -0.118, "structure_is_from": "Alexandria"}], "energy_above_that_mixture_meV_per_atom": -3}, "structure": {"cell": {"a": 9.349, "b": 4.262, "c": 6.608, "beta": 134.71}, "sites": [["Li", "4i", 0.2072, 0, 0.6041], ["Li", "4i", 0.3966, 0, 0.1892], ["Cd", "2a", 0, 0, 0]], "relaxed_in": "r²SCAN", "before_relaxation": {"source": "a calculated one from the Alexandria database", "space_group": "C2/m", "cell": {"a": 8.75, "b": 4.402, "c": 6.105, "beta": 128.41}, "sites": [["Li", "4i", 0.2066, 0, 0.6059], ["Li", "4i", 0.3977, 0, 0.193], ["Cd", "2a", 0, 0, 0]]}}, "notes_on_the_results": {"notes": ["DFT reaches this structure both by itself and after a learned potential has taken the relaxation's first steps. No distortion of lower symmetry was looked for, except any that an order of spins or orbitals brings, so the crystal may be unstable against one.", "Another structure of this formula, one from Alexandria in space group C2/m, lies 3 meV per atom above the crystal, which counts as a tie, and has nearly the same volume.", "No moments survive from a start with parallel spins."]}, "run_times": {"relaxation_and_ground_state": ["The learned potential PET-MAD, first guess at the structure, which DFT may not use (5 atoms): 10 s on 4 vCPUs (Intel Xeon).", "r²SCAN single point, 6 runs (5 atoms): from 8 s (96 k-points, spin-polarised) to 12 s (360 k-points, spin-polarised, light settings) on 4 vCPUs (Intel Xeon), summing to 57 s.", "r²SCAN relaxation, 6 runs (5 atoms): from 8 s (384 k-points, 6 steps) to 43 s (384 k-points, 13 steps) on 16 vCPUs (Intel Xeon), summing to 1.9 min.", "r²SCAN relaxation (5 atoms, 180 k-points, 4 steps): 9 s on 4 vCPUs (Intel Xeon).", "r²SCAN single point with band energies (5 atoms, 500 k-points, bands at 614 k-points): 8 s on 16 vCPUs (Intel Xeon).", "Together these used 38 vCPU-minutes."]}}